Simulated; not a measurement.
{"film": "Mo", "face": "Mo(110)", "precursor": "MoF5", "co_reactants": ["HCHO"], "about": "A calculated cycle of thermal atomic layer deposition (ALD), in growth on one face of the film itself, so it says nothing of nucleation on another material. Its values are calculated, and use a measurement only where they say so. The precursor and the process may never have been tried, and volatility wasn't calculated. * marks an adsorbed species, (g) a gas and (s) a solid. Formulas show which atoms are joined, and no multiple bonds.", "caveat": "In rev-vdW-DF2's tests of this slab with Cl, CO and an adatom, a finer k-mesh than the energies' moved an energy of adsorption by up to 0.03 eV (1.5%), a wider cell (where the site was the same) by 0.02 eV (0.8%), and more held layers by 0.02 eV (0.9%), where the percentages are of those energies' mean size.", "series": ["Thermal ALD on Mo(110) with HCHO, in which the metal's precursor changes", "Thermal ALD on Mo(110) from MoF5, in which the co-reactant changes", "Thermal ALD from MoF5 and HCHO, in which the film or its face changes"], "conditions": "MoF5 at 10 Pa for 2 s, then HCHO at 100 Pa for 10 s, each followed by 5 s in vacuum. Single MoF5 units are in equilibrium with larger molecules, which are taken to land as such units with no barrier.", "method": {"slab": "The slab was cut from the crystal at rev-vdW-DF2's lattice (a = 3.149 Å), and is 6.7 Å thick, with its lowest 50% of atoms held.", "dft": "Plane-wave PAW DFT in our DFT code. Each adsorbed fragment and each step was calculated alone on a slab about 11 to 14 Å wide. Learned potentials proposed poses and paths, and rev-vdW-DF2 gave the structures and the adsorbates' harmonic vibrations. r²SCAN+rVV10, optB88-vdW and RPBE are single points on those. optB88-vdW is close kin to rev-vdW-DF2, so their agreement shows little. RPBE has no dispersion, and can leave a molecule unbound on those structures, which acts as a false barrier to its landing, so its kinetics means little for bulky precursors.", "network": "The steps were listed by rule: the loss of each ligand, the scissions of small fragments, chosen transfers of H and of ligands, and the ways to volatile products. A step outside that list may be faster. A metal complex or silane that any of our cycles doses is taken only in the pose in which it lands, even where a step makes it on the face. Some have a form that is lower by 0.2 to about 2 eV, so such a step can be far too slow. No step here joins C* to C2*, which can matter. ", "rates": "Harmonic transition-state theory, on the adsorbates' own modes less a saddle's lowest, with those under 50 cm⁻¹ raised to that, and ideal gases with their full entropy. There's no tunnelling, and equivalent paths count once. Diffusion and a molecule's landing in its adsorbed state are assumed to have no barrier. An atom joins or leaves a solid, with no barrier, as a bare adatom. On a flat face a lone one usually lies well above the solid, so the last ligand may leave more easily at a real step or island. A metal atom can also do so with one of the face's O, as at a kink, and in a further run with one halogen. Either can give etching, which may or may not be real. Where DFT's layers of a compound film's own elements, or of Al or Zn, gather into islands, atoms also pass straight between those and the solids, which can speed etching as well as growth, though a step's values are a lone adatom's. Other atoms first have to leave theirs.", "simulation": "Our own mean-field rate equations, with 15 sites a nm² and nothing fitted to measurements, ran from the clean face for up to 100 cycles. Residues can go on building up for thousands, so even a growth that isn't marked as still changing may later fall, or stop. By-products never return, one with a metal, Si or B but no C or H leaves no faster than its vapour pressure in that functional allows (where it isn't also a reactant, and the calculated solids and 100 Pa of O2 can make it up; RPBE's is often many powers of ten above the others', and can give false etching), and the face keeps its structure. In a cycle, residues stay on top and block the face, and a solid that their chemical potentials favour is only noted. The precursor was also run by itself, on the steps that all its cycles on this face share, and once more with its metal's carbides, nitrides, oxides and phosphides free to grow and one atomic layer of the film within reach. Any carbon of its own can also become graphite, with no barrier, in a third such run, and in no other. In those three its own O, and its N except on a nitride, are crowded as its other fragments are. No other solid has a surface of its own, so the model can miss the growth of an oxide that ends a real window. The cycles ended sooner only where they repeated exactly, or were very slow to integrate. Any others are marked as still changing if their deposit varied by over 5% plus 0.005 atoms a nm² in the last 30, unless they swing. A swing's mean can depend on the time steps. Bare foreign adatoms that are under 1e-20 a site name no solid, unless the face also holds islands of them, or bare carbon chains.", "crowding": "A fragment's binding weakens as in DFT's layers of it, or of one with the same two or more atoms other than H, and steeply beyond the densest, which a small cell can make too sharp for a large ligand. Any other, and NH3, is raised by the layer's spreading pressure times its van der Waals footprint, and if it's volatile by at most its binding. Any attraction in DFT's layers is left out, unless single atoms gather into islands. A gas with a calculated vapour pressure counts as volatile above 1e-4 Pa, a sharp switch that can itself start or stop the growth. Only this cycle's own layers lend their curves, so another cycle on this face may crowd the same fragment differently. A molecule that may lie on top of the layer takes almost no room, so one that evaporates slowly can pile up past a layer. A metal complex's saddle is raised as its reactants are, and any other by the mean of its two sides. There are no hydrogen bonds between unlike species, so NH3 and H2O are hindered too much. In 5678 of our rev-vdW-DF2 calculations of a fragment or a saddle in a layer of another, made after this rule was chosen, the mean rise was 0.52 eV, and 0.80 eV by this rule, whose mean error was 0.50 eV (77% of the rises' mean size). 40% of those layers were of O, CO, Cl or F, and 75% on pure metals. A full layer can jam, since a step's products need their whole size in it, which can give a false lack of growth. Growth can be very sensitive to those sizes: making one residue 7% smaller cut one cycle's a hundredfold, and giving fragments that differ only in H their own sizes, in place of one, moved some onsets by over 200 K, in several functionals alike. The model also assumes that H crowds only H, that bare metal atoms crowd only each other, that a co-reactant's own O, N, halogen, Si, B, Al or Zn species crowd only each other (but for O beside a halide or oxide precursor), and that all the rest crowd each other. In DFT's layers those groups do crowd each other. The assumption stands in for a real layer's defects and for reactions on top of it, so the groups' amounts can add up to more than a real face holds. One further run has a single group."}, "checks_against_measurements": ["This model missed our pass mark against published processes (70% of each outcome right, and temperatures within 50 K, better than guessing their median and 75% in order). So did an earlier version, whose cases guided its changes. It ran at its own doses, on flat faces, and is fitted to no case, but wasn't built blind to any. Growth counted, self-limited or not, at any temperature that the paper tried, unless one foreign solid stayed favoured. The figures are rev-vdW-DF2's. Its new cases are too few for a pass. Of 6 processes that grew the metal, it grew it in 3, but all of those are just old cases with one more dose. In 6 that grew an oxide or a nitride, it grew no metal, but nothing else either. For 7 precursors, its temperatures of decomposition were a mean 219 K from the published ones (42% of the absolute temperature; +162 K with its sign), or 120 K (23%; +40 K) if their carbon can become graphite, against 85 K for guessing their median. Many of the published ones are only upper bounds, and one is disputed. On the old cases, which are no test of the changes, it grew the metal in 19 of the 24 that did (RPBE in 4, and rev-vdW-DF2 in 2 if every adsorbate crowds every other), and wrongly in 3 of the 11 that didn't. It was off by 78 K (16%; +58 K) in 18 lowest reported temperatures of growth, against 47 K for guessing, and by 267 K (50%; +255 K) in 8 of decomposition, or 126 K (24%; +37 K) with graphite, against 86 K. Temperatures outside 50 to 650 °C count as those ends, and without graphite 9 of the 15 precursors didn't decompose below 650 °C. Most of the processes that grew the metal burn the ligands of Ru, Rh or Ir, and none confirms the model's growth from a chloride, or of a silicide or an aluminide.", "Against the tabulated enthalpies of 26 whole reactions of 12 precursors (halides, carbonyls and RuO₄), for each molecule of precursor, the mean absolute error was 1.57 eV (47% of the mean size) in rev-vdW-DF2, 1.59 (47%) in r²SCAN+rVV10, 1.94 (57%) in optB88-vdW and 1.76 (52%) in RPBE. Every one was too far uphill in every method, so the methods' spread doesn't show this error. VASP repeated three of them in all but RPBE, and was a further 0.05 to 0.36 eV uphill (2% to 13% of the error). In rev-vdW-DF2, 93 differences between them of over 0.3 eV (5.1 on average) were 15% off, and 95% had the right sign. So rev-vdW-DF2 missed our pass mark (0.5 eV and 15%). For 3 that burn two precursors' ligands, the mean absolute error was 5.53 eV (8.9% of the mean size) in rev-vdW-DF2, 4.46 (7.1%) in r²SCAN+rVV10, 5.67 (9.1%) in optB88-vdW and 4.88 (7.8%) in RPBE. So rev-vdW-DF2 missed our pass mark (the same).", "Against 15 barriers of small molecules on Ru, Rh, Ir and NiAl, derived from measurements (three are those of functionals that match molecular beams, one of them RPBE), the mean absolute error was 0.41 eV (46% of the mean size) in rev-vdW-DF2, 0.50 (55%) in r²SCAN+rVV10, 0.35 (39%) in optB88-vdW and 0.16 (18%) in RPBE. On average rev-vdW-DF2 put the 7 from the gas 0.56 eV (77%) too low, the 5 splittings on the surface 0.29 eV (31%) too low and the 3 recombinations 0.28 eV (22%) too high. In rev-vdW-DF2, 29 differences between them of over 0.2 eV (0.87 on average) were 58% off, and 86% had the right sign. So rev-vdW-DF2 missed our pass mark (0.2 eV and 25%, with differences under 50% off and 85% right in sign). RPBE met it. Trends between faces are barely tested. No measured case had a halogen, a precursor or a large ligand, or was on Mo or a silicide.", "Against 9 binding energies of H, O and small molecules on Ru, Rh and Ir, derived from measurements, the mean absolute error was 0.33 eV (29% of the mean size) in rev-vdW-DF2, 0.49 (43%) in r²SCAN+rVV10, 0.33 (29%) in optB88-vdW and 0.29 (25%) in RPBE. In rev-vdW-DF2, all of them were too strong. RPBE's error is mostly that of NH₃ and two alkanes, which it binds too weakly or not at all. In rev-vdW-DF2, 7 differences between them of over 0.2 eV (0.61 on average) were 25% off, and 100% had the right sign. So rev-vdW-DF2 missed our pass mark (0.2 eV and 25%, with differences under 50% off and 85% right in sign). Trends between faces are barely tested. No measured case had a halogen, a precursor or a large ligand, or was on Mo or a compound."], "this_network": {"fragments": 51, "steps": {"with a saddle": 78, "with an estimated top": 2, "dropped, since a fragment of theirs falls apart by itself": 2}, "layers": 11}, "how_steps_are_given": "Each functional's list is the reaction energy and the barrier (electronic, in eV), and log10 of the rate constant per second at 200, 300 and 400 °C. All are for the bare face, and count from reactants that lie apart, so crowding changes them. A rate is the constant times each reactant's coverage, and a landing's is for one site at its dose's pressure. The bonds and the prefactor are rev-vdW-DF2's, and the prefactor goes with the electronic barrier at 300 °C. The lists of fastest steps rank only scissions, chosen transfers and desorption, and not additions or most other reverse steps, which may be faster.", "cycle": {"simulation": "rev-vdW-DF2's at 400 °C", "outcome": "no growth of Mo, with solid MoO2 favoured", "route": "A closed route for one unit of film, which doesn't run at any useful rate. It's pieced together from the commonest steps in any of that simulation's cycles, with a preference for taking up a co-reactant and for ordinary by-products.", "net": {"reaction": "MoF5(g) + 5/2 HCHO(g) → Mo(s) + 5/2 CO(g) + 5 HF(g)", "electronic energy, and free energy at 200, 300 and 400 °C with each gas at 1 bar, in eV": {"rev-vdW-DF2": [1.66, -0.89, -1.4, -1.91], "r²SCAN+rVV10": [2.0, -0.55, -1.05, -1.56], "optB88-vdW": [1.95, -0.6, -1.1, -1.61], "RPBE": [1.54, -1.01, -1.51, -2.02]}, "agreement": "The functionals agree on the sign at 300 °C, where they differ by up to 0.46 eV, or 36% of its mean size.", "by_other_methods": {"about": "Enthalpy at 298 K, partly from measurement. The gases and the solid's free atoms are in each method, in Gaussians, with rev-vdW-DF2's vibrations. The atoms condense by their elements' measured enthalpies of sublimation (CRC Handbook, 2000), and a compound forms from its elements in rev-vdW-DF2. It has no spin–orbit coupling, whose lowering of a heavy atom would put deposition further downhill. No rate or simulation uses it. Against the tabulated enthalpies of 12 reductions of gaseous halides and oxides by H₂, the mean absolute error was 0.46 eV (20% of the mean size) in ωB97M-V, 0.55 (23%) in ωB97M(2) and 0.35 (15%) in CCSD(T). So ωB97M-V missed our pass mark (0.5 eV and 15%). On the 26 reactions by which the slabs' methods were checked, the mean absolute error was 0.72 eV (21% of the mean size) in ωB97M-V, 0.85 (25%) in ωB97M(2) and 0.32 (9.4%) in CCSD(T). On the 3 that burn ligands, the mean absolute error was 1.68 eV (2.7% of the mean size) in ωB97M-V, 1.68 (2.7%) in ωB97M(2) and 0.32 (2.1%) in CCSD(T) (on the 1 that gave a value). No scored case had Rh or Ir.", "enthalpy_at_25_°C_eV": {"CCSD(T)": -1.15, "ωB97M-V": -0.56, "ωB97M(2)": -0.44}}}, "doses": [{"dose": "MoF5", "sum": "MoF5(g) → Mo(s) + 5 F*", "steps": [{"step": "MoF5(g) → MoF5*", "rev-vdW-DF2": [-4.0, 0.0, 3.8, 3.7, 3.7], "r²SCAN+rVV10": [-4.52, 0.0, 3.6, 3.7, 3.7], "optB88-vdW": [-4.08, 0.0, 3.8, 3.7, 3.7], "RPBE": [-2.62, 0.0, 3.8, 3.7, 3.7]}, {"step": "MoF5* → MoF4* + F*, with no saddle by assumption", "note": "Many starts of MoF5* fell apart as they relaxed on the learned potential PET-MAD, so the simulation lets it split and rejoin with no saddle, beside any path that has one. DFT didn't test that.", "reaction_energy_eV": {"rev-vdW-DF2": -0.63, "r²SCAN+rVV10": -0.6, "optB88-vdW": -0.64, "RPBE": -0.44}}, {"step": "MoF4* → MoF3* + F*", "rev-vdW-DF2": [-0.1, 0.51, 7.5, 8.5, 9.1], "r²SCAN+rVV10": [-0.07, 0.53, 7.3, 8.3, 9.0], "optB88-vdW": [-0.1, 0.49, 7.7, 8.6, 9.3], "RPBE": [-0.23, 0.56, 7.0, 8.0, 8.7], "bonds_at_the_saddle": "Mo–F 2.97 Å", "log10_prefactor": 12.9}, {"step": "MoF3* → MoF2* + F*", "rev-vdW-DF2": [-0.44, 0.35, 9.0, 9.7, 10.1], "r²SCAN+rVV10": [-0.51, 0.34, 9.2, 9.8, 10.2], "optB88-vdW": [-0.47, 0.33, 9.2, 9.8, 10.3], "RPBE": [-0.25, 0.53, 7.1, 8.1, 8.8], "bonds_at_the_saddle": "Mo–F 2.26 Å", "log10_prefactor": 12.8}, {"step": "MoF2* → MoF* + F*", "rev-vdW-DF2": [0.3, 0.93, 4.0, 5.7, 6.9], "r²SCAN+rVV10": [0.25, 0.94, 3.9, 5.6, 6.8], "optB88-vdW": [0.3, 0.93, 4.0, 5.7, 7.0], "RPBE": [0.15, 0.79, 5.5, 6.9, 8.0], "bonds_at_the_saddle": "Mo–F 2.29 Å", "log10_prefactor": 13.9}, {"step": "MoF* → Mo* + F*", "rev-vdW-DF2": [0.16, 0.58, 6.5, 7.6, 8.3], "r²SCAN+rVV10": [0.12, 0.62, 6.1, 7.2, 8.0], "optB88-vdW": [0.13, 0.55, 6.8, 7.8, 8.5], "RPBE": [0.41, 0.72, 5.0, 6.3, 7.3], "bonds_at_the_saddle": "Mo–F 2.80 Å", "log10_prefactor": 12.7}, {"step": "Mo* → Mo(s)", "reaction_energy_eV": {"rev-vdW-DF2": -1.12, "r²SCAN+rVV10": -1.18, "optB88-vdW": -1.03, "RPBE": -0.99}}]}, {"dose": "HCHO", "sum": "5/2 HCHO(g) + 5 F* → 5/2 CO(g) + 5 HF(g)", "steps": [{"step": "HCHO(g) → HCHO*", "times": "5/2", "rev-vdW-DF2": [-2.39, 0.0, 5.2, 5.1, 5.1], "r²SCAN+rVV10": [-2.68, 0.0, 5.2, 5.1, 5.1], "optB88-vdW": [-2.33, 0.0, 5.2, 5.1, 5.1], "RPBE": [-1.57, 0.0, 5.2, 5.1, 5.1]}, {"step": "HCHO* → HCO* + H*", "times": "5/2", "rev-vdW-DF2": [-0.46, 0.41, 9.9, 10.5, 10.9], "r²SCAN+rVV10": [-0.49, 0.43, 9.7, 10.3, 10.8], "optB88-vdW": [-0.44, 0.43, 9.6, 10.3, 10.7], "RPBE": [-0.42, 0.42, 9.8, 10.4, 10.8], "bonds_at_the_saddle": "C–H 1.62 Å", "log10_prefactor": 14.1}, {"step": "HCO* → CO* + H*", "times": "5/2", "rev-vdW-DF2": [-0.12, 0.67, 7.5, 8.6, 9.4], "r²SCAN+rVV10": [-0.16, 0.69, 7.3, 8.4, 9.2], "optB88-vdW": [-0.1, 0.7, 7.2, 8.3, 9.2], "RPBE": [-0.27, 0.53, 9.0, 9.8, 10.4], "bonds_at_the_saddle": "C–H 1.42 Å", "log10_prefactor": 14.5}, {"step": "CO* → CO(g)", "times": "5/2", "rev-vdW-DF2": [1.97, 1.97, -4.7, -1.1, 1.4], "r²SCAN+rVV10": [2.17, 2.17, -6.7, -2.8, -0.1], "optB88-vdW": [1.91, 1.91, -4.0, -0.5, 1.8], "RPBE": [1.45, 1.45, 0.9, 3.5, 5.3], "log10_prefactor": 16.2}, {"step": "F* + H* → HF*", "times": "5", "rev-vdW-DF2": [1.68, 1.78, -4.8, -1.6, 0.7], "r²SCAN+rVV10": [1.88, 1.99, -7.1, -3.4, -0.9], "optB88-vdW": [1.73, 1.84, -5.5, -2.2, 0.2], "RPBE": [1.46, 1.62, -3.2, -0.2, 1.9], "bonds_at_the_saddle": "F–H 1.16 Å", "log10_prefactor": 14.1}, {"step": "HF* → HF(g)", "times": "5", "rev-vdW-DF2": [0.32, 0.32, 10.9, 11.4, 11.7], "r²SCAN+rVV10": [0.41, 0.41, 9.9, 10.6, 11.0], "optB88-vdW": [0.32, 0.32, 10.8, 11.3, 11.6], "RPBE": [0.05, 0.05, 13.0, 13.1, 13.1], "log10_prefactor": 14.2}]}]}, "competing_reactions": {"fastest_steps_of_each_reactant_and_ligand": {"MoF5*": [{"step": "MoF5* → MoF4* + F*", "rev-vdW-DF2": [-0.63, 0.09, 11.3, 11.4, 11.6], "r²SCAN+rVV10": [-0.6, 0.08, 11.4, 11.6, 11.7], "optB88-vdW": [-0.64, 0.09, 11.3, 11.5, 11.6], "RPBE": [-0.44, 0.13, 10.9, 11.1, 11.3], "bonds_at_the_saddle": "Mo–F 2.15 Å", "log10_prefactor": 12.3}, {"step": "MoF5* → MoF5(g)", "rev-vdW-DF2": [4.0, 4.0, -23.3, -16.0, -11.0], "r²SCAN+rVV10": [4.52, 4.52, -28.8, -20.6, -14.8], "optB88-vdW": [4.08, 4.08, -24.1, -16.7, -11.6], "RPBE": [2.62, 2.62, -8.6, -3.9, -0.6], "log10_prefactor": 19.2}], "HCHO*": [{"step": "HCHO* → HCO* + H*", "values": "as above"}, {"step": "HCHO* → CH2* + O*", "rev-vdW-DF2": [-1.52, 0.41, 9.3, 10.0, 10.5], "r²SCAN+rVV10": [-1.65, 0.47, 8.7, 9.5, 10.1], "optB88-vdW": [-1.54, 0.39, 9.5, 10.1, 10.6], "RPBE": [-1.5, 0.42, 9.1, 9.9, 10.4], "bonds_at_the_saddle": "C–O 1.90 Å", "log10_prefactor": 13.6}, {"step": "HCHO* → HCHO(g)", "rev-vdW-DF2": [2.39, 2.39, -7.8, -3.4, -0.4], "r²SCAN+rVV10": [2.68, 2.68, -10.8, -5.9, -2.5], "optB88-vdW": [2.33, 2.33, -7.1, -2.9, 0.0], "RPBE": [1.57, 1.57, 1.0, 3.8, 5.8], "log10_prefactor": 17.6}]}, "the_precursor_alone": {"about": "One dose and purge of the precursor on the clean face at 400 °C, in rev-vdW-DF2's simulation.", "gases_given_off_less_taken_up_per_nm2": {"MoF5(g)": -5.7, "MoF4(g)": 1.6, "MoF6(g)": 1.3}, "left_on_each_nm2": {"F*": 14}, "doubt": "For its gases to leave at 400 °C, the model's crowding has to weaken their binding: MoF4's by at least 1.6 eV. On a real face they may stay, or react in another way.", "one_of_its_routes": "MoF5(g) → 1/2 MoF6(g) + 1/2 MoF4(g)", "steps": [{"step": "MoF5(g) → MoF5*", "values": "as above"}, {"step": "MoF5* → MoF4* + F*, with no saddle by assumption", "times": "1/2", "values": "as above"}, {"step": "MoF5* + F* → MoF6*", "times": "1/2", "rev-vdW-DF2": [1.88, -13.0, -8.2, -4.9], "r²SCAN+rVV10": [1.93, 2.48, -12.4, -7.8, -4.5], "optB88-vdW": [1.82, 2.42, -11.8, -7.3, -4.1], "RPBE": [1.62, 1.92, -6.4, -2.8, -0.3], "bonds_at_the_saddle": "Mo–F 3.35 Å", "log10_prefactor": 14.0}, {"step": "MoF6* → MoF6(g)", "times": "1/2", "rev-vdW-DF2": [2.59, 2.59, -11.7, -7.1, -3.8], "r²SCAN+rVV10": [3.37, 3.37, -20.0, -13.9, -9.7], "optB88-vdW": [2.81, 2.81, -14.0, -8.9, -5.4], "RPBE": [1.46, 1.46, 0.3, 2.9, 4.6], "log10_prefactor": 15.7}, {"step": "MoF4* → MoF4(g)", "times": "1/2", "rev-vdW-DF2": [4.34, 4.34, -26.1, -18.2, -12.7], "r²SCAN+rVV10": [4.5, 4.5, -27.8, -19.6, -13.9], "optB88-vdW": [4.35, 4.35, -26.2, -18.3, -12.8], "RPBE": [2.77, 2.77, -9.4, -4.5, -1.0], "log10_prefactor": 19.9}]}, "by_thermodynamics": {"about": "Each reactant's most favourable overall reaction by itself or with the film, whatever its rate, among the calculated solids and this network's gases, by rev-vdW-DF2's free energy at 300 °C.", "MoF5": {"reaction": "MoF5(g) → 1/6 Mo(s) + 5/6 MoF6(g)", "electronic energy, and free energy at 200, 300 and 400 °C with each gas at 1 bar, in eV": {"rev-vdW-DF2": [-0.58, -0.21, -0.13, -0.06], "r²SCAN+rVV10": [-0.43, -0.06, 0.01, 0.08], "optB88-vdW": [-0.53, -0.16, -0.09, -0.02], "RPBE": [-0.28, 0.09, 0.17, 0.24]}, "agreement": "The functionals disagree on the sign at 300 °C, where they differ by up to 0.30 eV."}, "HCHO": {"reaction": "5/2 Mo(s) + HCHO(g) → Mo2C(s) + 1/2 MoO2(s) + H2(g)", "electronic energy, and free energy at 200, 300 and 400 °C with each gas at 1 bar, in eV": {"rev-vdW-DF2": [-2.58, -2.44, -2.37, -2.32], "r²SCAN+rVV10": [-2.65, -2.51, -2.45, -2.39], "optB88-vdW": [-2.64, -2.5, -2.44, -2.39], "RPBE": [-1.71, -1.57, -1.51, -1.46]}, "agreement": "The functionals agree on the sign at 300 °C, where they differ by up to 0.94 eV, or 43% of its mean size."}}, "decomposition_in_the_gas": {"method": "Single points in Gaussian bases in our DFT code, on PBE0-D3(BJ) structures, for the single steps that a search with the learned potential OrbMol-v2 found likeliest. Saddles have transition-state theory's rates, and bonds that break without one a ceiling, from rejoining at every collision. The rates are for 10 Pa of the vapour in 100 Pa of N2, and are forward ones alone, so less is lost where the products rejoin. Surfaces, chains and routes of several steps aren't counted, and can be far faster. Against 5 measured rates of silanes' and aluminium alkyls' eliminations at high pressure, the rates were off by a mean factor of 18.1 in ωB97M-V, 19.8 in PBE0-D3(BJ) and 86.0 in r²SCAN-D4. As free-energy barriers, in ωB97M-V, 8 differences between them of over 0.2 eV (0.68 on average) were 29% off, and 100% had the right sign. So ωB97M-V missed our pass mark (tenfold, with differences under 50% off and 85% right in sign). No transition metal's rate was checked, nor the slowing at low pressure. These rates aren't in the simulation.", "MoF5": {"fastest_at_400_°C": "MoF5 → MoF4 + F", "log10 of a ceiling on the calculated channels' forward rate per second at 200, 300 and 400 °C": {"ωB97M-V": [-25.5, -18.1, -12.9], "PBE0-D3(BJ)": [-25.1, -17.8, -12.7], "r²SCAN-D4": [-29.7, -21.5, -15.8], "ωB97M(2)": [-26.7, -18.9, -13.6], "CCSD(T)": [-25.3, -17.9, -12.8]}, "notes_on_the_results": {"doubts": ["The splitting of Mo2F10 or Mo3F15 isn't counted as decomposition. In ωB97M-V, 0.483% of the formula units in 10 Pa are single MoF5 at 100 °C, and 100% at 400 °C. The total lacks their reactions with each other, and the oligomers' own channels."]}}, "HCHO": {"fastest_at_400_°C": "HCHO → CO + H2", "log10 of the calculated channels' forward rate per second at 200, 300 and 400 °C": {"ωB97M-V": [-27.2, -20.6, -16.0], "PBE0-D3(BJ)": [-26.6, -20.1, -15.5], "r²SCAN-D4": [-25.1, -18.9, -14.5], "ωB97M(2)": [-28.1, -21.3, -16.5], "CCSD(T)": [-27.1, -20.5, -15.9]}}}}, "simulated_growth": {"about": "Simulated every 25 °C. Growth is the metal's atoms a nm² in the last cycle, and counts from 0.15. It's unlimited, as in chemical vapour deposition, if it's over 30 or if a dose of the precursor by itself still deposits over a quarter as much after 200 to 1,900 s of it, on the shared steps, which lack any traps or routes that this cycle's add. That deposit may then still be changing, by tenfold or more. What one reactant deposits otherwise is named at about that share, and etching is a net loss of the metal. Such rates assume an endless supply of gas. Self-limited growth needn't be saturated, since the cycle may clear the residues that stop a reactant by itself. A window is where growth is self-limited, the metal's share of the deposit is within 9 at.% of the film's, the precursor doesn't go on depositing with its residues, and no foreign solid is named. One is named only if it's favoured at the end of every dose (in unlimited growth, of the precursor's), among the elements and the incomplete set of compounds, nearly all binary, that were calculated. The face also has to hold over one atom a nm² of each of its foreign elements, even if only in whole ligands, so a solid may be favoured within a window too. Of several, the one that gains most for each of its atoms is named, though another may be more stable. Where the cycles swing, and no solid passes that test in all of them, one that passes it in over half of them is named. All four functionals put every checked deposition from a halide, a carbonyl or RuO4 too far uphill, by about half of its enthalpy's mean size, so a lack of growth, or etching, may be false even where they agree.", "doubt": "In rev-vdW-DF2 and r²SCAN+rVV10 the equations couldn't be integrated at some temperatures up to 400 °C, which count as giving no growth. MoF4 leaves as fast as its vapour pressure in the model allows at 100 °C in rev-vdW-DF2; 175 to 225 °C in r²SCAN+rVV10; 150 to 175 °C in optB88-vdW. That rate is an upper bound, and the pressure can be several powers of ten off, so any etching, onset or end of growth there is unsure. Near or below the simulated amounts of C* and O*, DFT's layers rebuild the face or react, so their saturation is unsure, and a real face may go on reacting.", "rev-vdW-DF2": {"outcomes": {"50 to 200 °C": "no growth of Mo, with solid C favoured", "225 °C": "the equations couldn't be integrated", "250 to 650 °C": "no growth of Mo, with solid MoO2 favoured"}, "°C": [100, 150, 200, 250, 300, 350, 400], "Mo in a cycle": [0, 0, 0, 0, 0, 0, 0], "Mo from the precursor alone": [0, 0, 0, 0, 0, 0, 0], "where_the_layer_swings_from_cycle_to_cycle_so_that_the_last_ones'_mean_is_given": "175 °C", "at_400_°C_where_the_cycles_give_no_growth": {"left_on_each_nm2": {"O*": 14}}}, "r²SCAN+rVV10": {"outcomes": {"50 to 100 °C": "no growth of Mo, with solid C favoured", "125 to 250 °C": "no growth of Mo, with solid MoO2 favoured", "275 °C": "the equations couldn't be integrated", "300 to 650 °C": "no growth of Mo, with solid MoO2 favoured"}, "°C": [100, 150, 200, 250, 300, 350, 400], "Mo in a cycle": [0, 0, 0, 0, 0, 0, 0], "Mo from the precursor alone": [0.011, 0.073, 0.73, 0, 0, 0, 0], "earlier_cycles_that_did_grow_where_the_last_doesn't,_if_ten_or_more": {"200 °C": 23}, "at_400_°C_where_the_cycles_give_no_growth": {"left_on_each_nm2": {"O*": 14}}}, "optB88-vdW": {"outcomes": {"50 to 200 °C": "no growth of Mo, with solid C favoured", "225 to 650 °C": "no growth of Mo, with solid MoO2 favoured"}, "°C": [100, 150, 200, 250, 300, 350, 400], "Mo in a cycle": [0, 0.034, 0, 0, 0, 0, 0], "Mo from the precursor alone": [0.021, 0.23, 0, 0, 0, 0, 0], "where_the_layer_swings_from_cycle_to_cycle_so_that_the_last_ones'_mean_is_given": "200 °C", "at_400_°C_where_the_cycles_give_no_growth": {"left_on_each_nm2": {"O*": 14}}}, "RPBE": {"outcomes": {"50 to 150 °C": "no growth of Mo", "175 to 475 °C": "no growth of Mo, with solid C favoured", "500 to 625 °C": "etching, with solid C favoured", "650 °C": "etching, with solid Mo2C favoured"}, "°C": [100, 150, 200, 250, 300, 350, 400], "Mo in a cycle": [0, 0, 0, 0, 0, 0, 0], "Mo from the precursor alone": [0, 0, 0, 0, 0, 0, -0.5], "still_changing_in_the_last_cycle": "425 °C", "at_400_°C_where_the_cycles_give_no_growth": {"left_on_each_nm2": {"O*": 6.3, "C2*": 3.7, "C*": 0.49}}}, "rev-vdW-DF2, if every adsorbate crowds every other": {"50 to 150 °C": "no growth of Mo, with solid C favoured", "175 to 250 °C": "no growth of Mo", "275 to 375 °C": "no growth of Mo, with solid MoO2 favoured", "400 °C": "no growth of Mo", "425 to 650 °C": "no growth of Mo, with solid MoO2 favoured"}, "rev-vdW-DF2, if a metal atom can join or leave the film with one halogen, as at a kink": {"50 to 200 °C": "no growth of Mo, with solid C favoured", "225 °C": "the equations couldn't be integrated", "250 to 625 °C": "no growth of Mo, with solid MoO2 favoured", "650 °C": "etching"}}, "one_simulated_cycle": {"about": "Cycle 100 of rev-vdW-DF2's simulation at 400 °C, on each nm². Only the largest amounts are given.", "doses": [{"dose": "MoF5", "gases_given_off_less_taken_up": {}, "left_after_its_purge": {"O*": 14}}, {"dose": "HCHO", "gases_given_off_less_taken_up": {"HCHO(g)": -660, "H2(g)": 660, "CO(g)": 660}, "left_after_its_purge": {"O*": 14}}]}, "simulated_window_up_to_400_°C": {"rev-vdW-DF2": "none", "r²SCAN+rVV10": "none", "optB88-vdW": "none", "RPBE": "none", "agreement": "No functional has one.", "rev-vdW-DF2, if every adsorbate crowds every other": "none", "rev-vdW-DF2, if a metal atom can join or leave the film with one halogen, as at a kink": "none"}}